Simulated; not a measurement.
{"formula": "Li2LaNpF8", "space_group": "I-4", "property": "band gap", "method": {"name": "HSE06, without phonons or spin–orbit coupling", "program": "dft", "known_error": "We have no test on such magnets, and in our tests on four magnetic dioxides of actinides HSE06 missed the measured gap by 0.3 eV on average."}, "notes": ["Whether the gap is direct is judged in the zone of the magnetic cell, which is twice as large as the crystal's primitive cell and folds its bands.", "Spin–orbit coupling, which is left out, splits a partly filled f shell, and may change this gap markedly.", "The remaining notes are on the crystal's structure and ground state.", "A partly filled 5f shell has several states in r²SCAN, and a calculation can end in one that is up to 0.1 eV per atom above the lowest, with another gap and another ranking of the magnetic orders.", "The ground state's moments on neptunium are the spins alone, without the orbital moments that spin–orbit coupling brings. The real moments on neptunium, and their order, may be quite different, or they may vanish.", "r²SCAN puts the filled 5f levels of neptunium too high and the empty ones too low, so the real gap may be much wider than r²SCAN's, as it was by 1.5 to 2 eV in our tests of three dioxides.", "r²SCAN can choose the wrong magnetic order, or give one to a crystal that really has none."], "caution": "The crystal's structure or ground state is in some doubt; see the notes after the results.", "values": {"band_gap_eV": 4.08, "gap_type": "direct", "least_direct_gap_eV": 4.08, "band_gap_with_spin_orbit_eV": null}, "structure": {"cell": {"a": 5.301, "c": 11.578}, "sites": [["Li", "2a", 0, 0, 0], ["Li", "2c", 0, 0.5, 0.25], ["La", "2b", 0, 0, 0.5], ["Np", "2d", 0, 0.5, 0.75], ["F", "8g", 0.1507, 0.2716, 0.9193], ["F", "8g", 0.1541, 0.7721, 0.3296]], "relaxed_in": "r²SCAN", "starting_structure": "a calculated one from the Alexandria database"}, "ground_state": {"method": "r²SCAN", "program": "dft", "energy_above_hull_meV_per_atom": 49, "band_gap_eV": 2.06, "band_gap_with_spin_orbit_eV": 1.87, "magnetic_order": "antiferromagnetic"}, "notes_on_the_results": {"notes": ["HSE06 with spin–orbit coupling isn't set up here for magnets. The change that the coupling makes in r²SCAN would leave a gap of 3.88 eV, but what it does to this partly filled shell there needn't hold in HSE06.", "The remaining notes are on the crystal's structure and ground state.", "In its magnetic order, a distortion strains the crystal by up to 0.6% and shifts atoms by up to 0.02 Å, which is averaged out in the structure that is given."]}, "run_times": {"this_property": ["HSE06 single point with band energies, 2 runs (24 atoms, 24 k-points, bands at 4 k-points, spin-polarised): 14 to 20 min each on 16 vCPUs (Intel Xeon).", "PBEsol+U single point, 2 runs (24 atoms, 12 k-points, spin-polarised): 43 s to 7.4 min each on 4 vCPUs (Intel Xeon).", "PBEsol+U search for the lowest filling of the orbitals (24 atoms, 12 k-points, spin-polarised, light settings): 4.9 min on 4 vCPUs (Intel Xeon).", "Together these used 10 vCPU-hours."]}}